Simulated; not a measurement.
{"film": "amorphous In–Ga–Zn oxide (In:Ga:Zn = 10:1:1)", "defect": "one added O", "series": "Added O atoms in amorphous In–Ga–Zn oxide (In:Ga:Zn = 10:1:1), from site to site", "method": "Plane-wave PAW DFT in our DFT code, at the one k-point (¼, ¼, ¼) and at the film's own fixed lattice. r²SCAN found the structures, with the middle of a smooth cutoff at 330 eV in the searches and then at 540 eV. HSE06, DD-PBE0 and HISS are single points at those structures, at 510 eV. DD-PBE0 has 1/ε∞ = 0.25 of exact exchange, by the film's calculated ε∞, and HISS is a double range-separated hybrid. An even number of electrons was relaxed without spin, and then tested for a lower magnetic state in r²SCAN, but in the hybrids only at a peroxide's saddles with a narrow gap. \"HSE06, relaxed\" is no single point, but has each structure converged again in HSE06. At each charge DFT relaxed starting structures about the site. Where a first round of those gave a form of the wanted sort, with an even number of electrons, a learned potential proposed more. The lowest form of that sort was taken, which needn't be the lowest in the cell. Where hops were searched, it then settled, step by step, into any lower minimum that it reaches with its charge kept, either over less than 0.2 eV or, if that minimum is no hop away, by a way no higher than its lowest hop. The film wasn't annealed about it. At −2 the added O is an oxide ion like the rest, and is taken to be the one that is left over when all O are matched to the perfect film's sites by the least movement. At 0 two O are bonded, as a peroxide. The first starts lay within about 3.5 Å of the chosen O, and were followed wherever they relaxed to. The charge −1, which has one hole within 4.2 Å of the added O, was searched from their forms. A single hole counts as trapped if two atoms have at least 0.45 of its spin in r²SCAN, by Hirshfeld's moments. r²SCAN tends to spread a hole, and to distort the film too little about it. It may find none where a hybrid would, and the hybrids' single points may bind one too weakly. That, or a missed form, would make the correlation energy U too low. So a hole was also relaxed in HSE06 directly, with the metals pushed back from one O near the defect, and the spin set there. It began from r²SCAN's lowest minimum, or from the form with no hole, and r²SCAN's starts may include its result. In \"HSE06, relaxed\", levels and comparisons between sites take the lower of the two forms, unless that hole went over 4.2 Å away. Where it's over 0.1 eV the lower, those comparisons leave out the other methods' values that involve this charge, as a film's means always do. They leave out those values in every method where HSE06's hole didn't stay at the defect, and r²SCAN's lies over 0.2 eV above one that spread or went elsewhere. A formation energy has the Fermi level at the same method's conduction edge, counts O from ½O₂ at rest, and has Kumagai and Oba's correction for a charge's images. A level (q/q′) is the Fermi level at which those charges' lowest forms tie. Unless they say otherwise, levels are counted from the same method's conduction edge in the perfect cell, with its atoms at rest, so a positive one is in the band. The valence edge is that cell's highest filled level, and a level under it means that the holes would rather be in the band. Two charges' forms may lie at different places, and what is calculated from both then includes the energy of that move. The edges are from a 2×2×2 mesh through Γ. Electrons that spread over more than a quarter of the atoms are the band's, and give no value. Atoms' charges and spins, lengths and harmonic wavenumbers are r²SCAN's, the last with all but the defect's own atoms held. A free energy adds the ideal gases, those atoms' modes and an O₂'s spin states, less the chosen O's three modes for each O of the film that those atoms include or replace, and no other change in the film's vibrations or edges. To see whether the glass itself had relaxed, each of r²SCAN's forms was undone and relaxed, which can miss a gain. A form one hop away wasn't, and may include one. It's the end of a hop that was recorded, and others may end lower. In, Ga and Zn count as bonded to O, F or N within 2.65, 2.35 and 2.5 Å, and to Cl within 0.35 more. Two anions are bonded within 2.1 Å, or 2.3 with Cl. A metal's count of O leaves out an added O₂. Its bond to O is broken or made if it passes that length by 0.15 Å on both sides. Coordinates are in Å from the middle of the defect's anions, or from the O that has most of a lone hole, as are a form's distances to the chosen site and to other forms. The film's change leaves out any atom that is added or taken out, with its bonds.", "film's_making": "The film is modelled by 7 cubic, periodic and stoichiometric cells of 177 atoms, with no surface and no hydrogen of their own. A learned potential cooled each from a melt, at 30 K/ps from 1,900 to 700 K, at no pressure. Most compositions were cooled more slowly, but those like this one then tend to crystallise. 1 more of this film's cells was dropped for beginning to crystallise. r²SCAN relaxed the cells to zero pressure, though a cube keeps a shear stress of about 1 GPa, and aged them: it put a vacancy (neutral, and +2) or a proton at each O, or a hydride beside each metal atom, relaxed, undid that and relaxed again, and kept any form that was over 0.04 eV lower with no O–O or metal–metal bond. A wider search can still find lower ones. A sputtered or ALD film isn't made so, and its structure may differ.", "known_errors": "At 30 sites of ten such defects in three compositions, r²SCAN's search was repeated with up to twice the starts and other random shakes. Of their 55 forms, 51 kept their energy within 0.05 eV. The other four differed by 0.3 to 0.5 eV (20 to 35% of r²SCAN's mean gap), two each way, so a search can miss a lower form. In cells four times as large, relaxed again in r²SCAN at the lower cutoff and with no new search, 55 formation energies moved by 0.13 eV, and 39 levels by 0.12 (root mean squares; both about 9% of that gap). Those of charged added O, of two holes and of two trapped electrons moved by up to 0.5. At the same structures, 16 r²SCAN levels differed in VASP by 0.04 eV, and 47 formation energies by 0.08 (root mean squares; 3 and 6% of that gap). From each method's conduction edge, 27 two-electron levels of added O, and of N, F or Cl in an O's place, lay on average 0.60 eV higher in r²SCAN than in the RPA with G₀W₀'s edge, and 0.42 higher in HSE06 (20 and 14% of G₀W₀'s gap). DD-PBE0's and HISS's differed from the RPA's by 2 and 4% of it (root mean squares).", "lab_check": "No energy or level of this defect in an amorphous film was compared with a measurement, so those and their trends with composition are unchecked. We found no sound measured energy of a peroxide of In, Ga or Zn. In crystals, the enthalpies of making Li₂O₂, SrO₂ and BaO₂ from their metals' oxides and O₂ were compared with measured ones, at 298 K and with r²SCAN's harmonic modes. HSE06's were too high by 0.29 eV for each added O (a root mean square; 49% of their size), which misses our bar of 0.2 eV, DD-PBE0's by 49%, HISS's by 41% and r²SCAN's by 27%. HSE06's changes between metals were off by 17% of the measured changes, within our bar of 50%. HSE06's gap of amorphous InGaZnO₄ is 21% under measured ones, and DD-PBE0's and HISS's are 8 to 9% over.", "cell": {"atoms": "In60 Ga6 Zn6 O105", "side_Å": 13.43, "film's_density_g/cm³": 6.57}, "site": "cell 7, site 116, an O that was chosen at random, apart from its cell's others, though its defect then led to a lower form of the cell", "cell's_gap_eV": {"r²SCAN": 1.2, "HSE06": 2.16, "DD-PBE0": 2.85, "HISS": 3.06, "HSE06, relaxed": 2.2}, "calculated_static_permittivity_in_the_correction": 14.6, "charges": [{"charge": "0", "starting_structures": "42", "it_is": "a peroxide ion", "bonds": ["O–O at 1.472 Å"], "its_anions": [{"atom": "O", "its_metals_(and_how_many_O_each_has)": "In at 2.09 Å (6 O), In at 2.24 Å (6 O)", "Bader_charge_e": -0.73}, {"atom": "O", "its_metals_(and_how_many_O_each_has)": "Zn at 2.06 Å (4 O), In at 2.14 Å (5 O)", "Bader_charge_e": -0.67}], "from_the_chosen_site_Å": 3.33, "film's_change": {"furthest_move": "Zn by 0.83 Å", "move_over_0.5_Å": "2 Zn and 2 O", "bonds_broken": "1 In–O and 1 Zn–O", "bonds_made": "2 In–O and 1 Zn–O"}, "atoms_within_3.5_Å_xyz": "O -0.32 -0.47 0.46; O 0.32 0.47 -0.46; In 0.47 2.13 0.88; In 0.50 -2.40 0.41; Zn 1.63 -0.27 -1.87; In -2.51 -0.85 0.19; O -2.68 1.26 -0.17; O 1.84 -2.12 -1.17; O -0.88 1.83 2.46; O 2.43 -1.51 1.48; O -2.28 -1.30 -1.90; O -1.43 -2.66 1.29; O 2.29 1.65 1.74; O 1.21 2.99 -0.95; O -0.47 1.62 -3.00", "its_own_atoms'_wavenumbers_cm⁻¹": [899, 516, 458, 318, 237, 199], "formation_energy_eV": {"r²SCAN": 0.69, "HSE06": 0.81, "DD-PBE0": 0.81, "HISS": 0.74, "HSE06, relaxed": 0.79}, "to_add_for_a_free_energy_eV": {"against": "0.2 bar of O₂"}}, {"charge": "−1", "starting_structures": "9, of which 7 trapped their charge on other atoms", "its_anions": [{"atom": "O", "its_metals_(and_how_many_O_each_has)": "Zn at 2.05 Å (4 O), In at 2.19 Å (6 O), In at 2.29 Å (6 O)", "Bader_charge_e": -0.95, "spin": 0.57}], "atoms_with_at_least_0.1_of_the_hole's_spin": [{"atom": "O", "its_metals_(and_how_many_O_each_has)": "Zn at 2.05 Å (4 O), In at 2.19 Å (6 O), In at 2.29 Å (6 O)", "Bader_charge_e": -0.95, "spin": 0.57, "is_the_defect's_own_atom": true}, {"atom": "O", "its_metals_(and_how_many_O_each_has)": "Ga at 2.03 Å (5 O), In at 2.11 Å (6 O), In at 2.12 Å (5 O), In at 2.58 Å (6 O)", "Bader_charge_e": -1.16, "spin": 0.29, "from_the_first_Å": 2.45, "is_the_defect's_own_atom": false}], "from_the_chosen_site_Å": 3.37, "film's_change": {"furthest_move": "O by 1.21 Å", "move_over_0.5_Å": "3 O and 1 Zn", "bonds_broken": "1 In–O", "bonds_made": "2 In–O and 1 Ga–O"}, "atoms_within_3.5_Å_xyz": "O 0.00 0.00 0.00; Zn 1.34 -0.41 -1.50; In 0.18 1.81 1.23; In 0.36 -2.04 0.96; O 0.26 -0.49 2.38; O 1.60 -2.29 -0.72; O 0.93 2.75 -0.59; In -2.87 -0.88 0.34; O -2.77 1.22 0.13; O -0.59 1.38 -2.64; O -1.65 -2.44 1.06; O 3.07 0.42 -1.13; O 2.03 1.57 2.12; O -2.58 -1.34 -1.73", "formation_energy_eV": {"r²SCAN": 0.29, "HSE06": 0.57, "DD-PBE0": 0.26, "HISS": 0.14, "HSE06, relaxed": 0.48}, "of_which_the_images'_correction_in_r²SCAN_eV": 0.09, "the_hole_as_it_relaxed_in_HSE06_directly,_with_that_method's_lengths_and_spins": {"its_anions": [{"atom": "O", "its_metals_(and_how_many_O_each_has)": "Zn at 2.09 Å (4 O), In at 2.21 Å (6 O), In at 2.38 Å (6 O)", "spin": 0.75}], "atoms_with_at_least_0.1_of_the_hole's_spin": [{"atom": "O", "its_metals_(and_how_many_O_each_has)": "Zn at 2.09 Å (4 O), In at 2.21 Å (6 O), In at 2.38 Å (6 O)", "spin": 0.75, "is_the_defect's_own_atom": true}, {"atom": "O", "its_metals_(and_how_many_O_each_has)": "Ga at 2.03 Å (5 O), In at 2.08 Å (6 O), In at 2.10 Å (5 O), In at 2.57 Å (6 O)", "spin": 0.18, "from_the_first_Å": 2.46, "is_the_defect's_own_atom": false}], "from_the_chosen_site_Å": 3.41, "from_the_other_charges'_forms_Å": {"0": 0.5, "−2": 2.9}, "film's_change": {"furthest_move": "O by 1.18 Å", "move_over_0.5_Å": "3 O and 1 Zn", "bonds_broken": "3 In–O", "bonds_made": "2 In–O and 1 Ga–O"}, "formation_energy_eV": {"HSE06, relaxed": 0.49}}}, {"charge": "−2", "starting_structures": "39", "it_is": "an oxide ion", "its_anions": [{"atom": "O", "its_metals_(and_how_many_O_each_has)": "Ga at 1.93 Å (5 O), In at 2.06 Å (5 O), In at 2.09 Å (6 O)", "Bader_charge_e": -1.33}], "from_the_chosen_site_Å": 2.37, "film's_change": {"furthest_move": "O by 1.42 Å", "move_over_0.5_Å": "3 O and 1 Zn", "bonds_broken": "3 In–O", "bonds_made": "2 In–O and 1 Zn–O"}, "atoms_within_3.5_Å_xyz": "O 0.00 0.00 0.00; Ga 1.84 0.53 0.26; In -1.81 0.39 0.90; In 0.04 -1.21 -1.71; O 2.35 -0.91 -0.81; O 1.71 0.18 2.08; O 1.67 2.21 -0.54; O -0.29 0.65 -2.75; O -1.51 2.41 0.04; O -1.52 -1.61 1.80; In -0.12 2.40 -1.57; O -1.97 -1.74 -1.66; In 0.23 -1.03 2.94; O -1.26 0.81 2.94; O 0.41 -3.22 -0.86; Zn -0.64 -3.20 0.81; O 1.08 -2.69 1.78; O -3.48 0.23 -0.34", "its_own_atoms'_wavenumbers_cm⁻¹": [631, 513, 252], "formation_energy_eV": {"r²SCAN": -0.61, "HSE06": -0.7, "DD-PBE0": -1.32, "HISS": -1.67, "HSE06, relaxed": -0.82}, "of_which_the_images'_correction_in_r²SCAN_eV": 0.39, "to_add_for_a_free_energy_eV": {"against": "0.2 bar of O₂", "100 °C": 0.39}}], "between_the_charges'_forms_in_r²SCAN_Å": {"0 and −1": 0.4, "0 and −2": 2.6, "−1 and −2": 2.8}, "levels_from_the_conduction_edge_eV": {"(0/−2)": {"r²SCAN": -0.65, "HSE06": -0.76, "DD-PBE0": -1.06, "HISS": -1.2, "HSE06, relaxed": -0.81}, "(0/−1)": {"r²SCAN": -0.4, "HSE06": -0.25, "DD-PBE0": -0.55, "HISS": -0.59, "HSE06, relaxed": -0.31}, "(−1/−2)": {"r²SCAN": -0.9, "HSE06": -1.26, "DD-PBE0": -1.57, "HISS": -1.81, "HSE06, relaxed": -1.31}}, "those_levels_over_the_valence_edge_eV": {"(0/−2)": {"r²SCAN": 0.55, "HSE06": 1.41, "DD-PBE0": 1.79, "HISS": 1.86, "HSE06, relaxed": 1.39}, "(0/−1)": {"r²SCAN": 0.8, "HSE06": 1.91, "DD-PBE0": 2.3, "HISS": 2.46, "HSE06, relaxed": 1.89}, "(−1/−2)": {"r²SCAN": 0.3, "HSE06": 0.9, "DD-PBE0": 1.28, "HISS": 1.25, "HSE06, relaxed": 0.89}}, "correlation_energy_U,_the_second_electron's_level_less_the_first's_eV": {"r²SCAN": -0.5, "HSE06": -1.02, "DD-PBE0": -1.02, "HISS": -1.22, "HSE06, relaxed": -1.0}, "stablest_of_these_charges_at_the_conduction_edge,_before_any_hop": {"r²SCAN": "−2", "HSE06": "−2", "DD-PBE0": "−2", "HISS": "−2", "HSE06, relaxed": "−2"}, "those_methods_agree_on_it": true, "notes": ["Adding this defect and undoing it lowered the cell by 0.74 eV in r²SCAN, so the search began again from the lower cell, in which the chosen O may have moved, and all values are counted from that.", "At charge −1, r²SCAN's search also reached a form that is 0.15 eV lower, but isn't counted, as it traps its charge on other atoms."], "note_on_the_runs": "A run of rough relaxations has up to four, with the time of all and the steps of the longest.", "run_times": ["rough r²SCAN relaxations of a search, in our DFT code, 90 runs (177 to 178 atoms): 107 to 1,315 s each on 4 vCPUs (AMD EPYC, Intel Xeon).", "relaxations with a learned potential, and not DFT, 6 runs (178 atoms): 6 to 9 s each on one shared H100.", "r²SCAN relaxation and single point, in our DFT code, 5 runs (177 to 178 atoms): 272 to 535 s each on 8 vCPUs (AMD EPYC, AMD EPYC 9755).", "single points in HSE06, DD-PBE0, HISS, with the search for lower states, in our DFT code, 4 runs (177 to 178 atoms): 52 to 145 s each on one H100.", "HSE06 relaxation and single point, in our DFT code, 5 runs (177 to 178 atoms): 24 to 89 s each on one H100.", "r²SCAN force constants by finite differences, in our DFT code, 3 runs (177 to 178 atoms): 288 to 569 s each on 8 vCPUs (AMD EPYC).", "the molecule O₂ in each method, in our DFT code (2 atoms): 82 s on one H200.", "rough r²SCAN relaxations of a search, in our DFT code (177 atoms): 9 s on one H200.", "single points in r²SCAN, HSE06, DD-PBE0, HISS, with the search for lower states, in our DFT code (177 atoms): 143 s on one H100.", "single points in HSE06, with the search for lower states, in our DFT code (177 atoms): 46 s on one H100.", "r²SCAN relaxation and single point, in our DFT code (177 atoms): 16 s on one H200."]}